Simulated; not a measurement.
{"formula": "Mg2Ni2RhO6", "space_group": "C2/m", "property": "magnetocrystalline anisotropy and orbital moments", "method": {"name": "r²SCAN with spin–orbit coupling, by second variation with a local stand-in for r²SCAN's exchange–correlation kernel in the spins' response", "program": "dft", "known_error": "On 20 ferromagnetic metals in our tests, given their measured structures and orders, it had the measured easy direction for 15 and the anisotropy constant within a factor of two for 10, but another order can reverse its sign."}, "notes": ["The finest k-mesh has 2,880 points, with 71 empty bands and a smearing of 0.1 eV.", "An element's sites are numbered as they come in the structure.", "The remaining notes are on the crystal's structure and ground state.", "r²SCAN+U can choose the wrong magnetic order, or give one to a crystal that really has none."], "caution": "The crystal's structure or ground state is in some doubt; see the notes after the results.", "values": {"anisotropy_constant_MJ_per_m3": null}, "structure": {"cell": {"a": 5.239, "b": 8.764, "c": 5.122, "beta": 110.69}, "sites": [["Mg", "4g", 0, 0.1728, 0], ["Ni", "4h", 0, 0.3408, 0.5], ["Rh", "2c", 0, 0, 0.5], ["O", "4i", 0.23, 0, 0.262], ["O", "8j", 0.2286, 0.1713, 0.7351]], "relaxed_in": "r²SCAN+U (U = 2.4 eV on Ni)", "starting_structure": "a calculated one from the Alexandria database"}, "ground_state": {"method": "r²SCAN+U", "program": "dft", "energy_above_hull_meV_per_atom": 88, "magnetic_order": "ferrimagnetic"}, "notes_on_the_results": {"notes": ["None of the figures below is given as a value, since it is an oxide or a halide that comes out as a metal, which is often false and then spoils the anisotropy.", "Spin–orbit coupling is added to the collinear state by second variation. In r²SCAN the spin moments within atomic spheres are Ni 1.49, Rh −0.31, O2 0.07 μB. This calculation leaves out the U, so its moments and gap differ from the ground state's. The net spin moment gives μ₀M = 0.32 T. The magnetic atoms are taken to be those of Ni.", "The easiest direction comes out as b. Spins along [0.31 0 1] cost 0.209 meV per magnetic atom more, and along [1 0 0.04], the hardest, 0.556. The barrier between the first two is K = 0.61 MJ/m³, to within about 0.01 from the k-points and their smearing.", "Orbital moments within atomic spheres, in second variation, with the spins along b and then along [0.31 0 1], and positive where parallel to the atom's spin: Ni 0.075 and 0.071; Rh 0.086 and 0.074; O2 −0.004 and −0.002 μB.", "The remaining notes are on the crystal's structure and ground state.", "The crystal comes out as a metal with its U, which suits insulators: a U favours moments, and an order of charges or orbitals that would open a gap can be missed.", "The ground state leaves out spin–orbit coupling, which is strong on Rh, and can change or remove the moments, and with them the order and any gap."]}, "run_times": {"this_property": ["r²SCAN single point with force-theorem magnetic anisotropy, 2 runs (11 atoms, 360 k-points, spin-polarised): 42 s and 2.5 min (2,880-point k-mesh for the non-self-consistent bands) on 16 vCPUs (Intel Xeon).", "pymatgen, Ewald sums of magnetic dipoles: 1 s on 4 vCPUs (AMD EPYC).", "Together these used 52 vCPU-minutes."]}}